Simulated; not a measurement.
{"material": "amorphous SiO₂/largely crystalline HfO₂ with an oxide layer of 75% Ge and 25% Ba", "family": "dipole layers between amorphous silica and largely crystalline hafnia", "design": {"dopant": "Ba", "codopant": "Ge", "share": 75}, "added_cations_1e14_per_cm2": {"Ba": 1.81, "Ge": 5.44}, "method": "Learned potentials made this structure. NEP89 quenched the two films, and PET-MAD relaxed them, and then, with every mass set to 25 u, melted the middle of the stack at 5000 K, held it at 3200 K for 4.5 ps, cooled it to 1400 K in 9 ps and then to 100 K, and relaxed it. r²SCAN at 500 eV (PAW, Γ point, dipole correction) then relaxed it for up to 12 steps, towards 0.12 eV/Å. Atoms tagged 0 stayed where the potentials put them, and those tagged 2 moved as one body. The undoped stacks' and crystalline oxides' values were calculated beforehand in the DFT code, with the same PAW files. A threshold shift is the vacuum step of a blank, which is the same stack with a layer of HfO₂, less this stack's.", "check_against_measurements": "This method missed its check: for six elements, differences between mean shifts were 0.32 V off, where 0.25 was allowed and predicting no change gives 0.44. That supports a large change's direction, and not its size. The other quantities are unchecked. No measured shift was compared for Ba. No measured shift was compared for Ge.", "limits": "There is no silicon channel, gate metal or fixed charge, and the layer was put at the interface by hand. The potentials have no explicit long-range electrostatics. PET-MAD's energies favour large dipoles more than r²SCAN's do, so it probably exaggerates differences between layers. The slab's free faces can set its gap. The melt's height is fixed by an assumed volume for each oxide, which the added thickness mostly repeats.", "note": "This is one small glass. Its step scatters from glass to glass by 0.6 to 1.2 V, depending on the layer, so only the mean of many is a prediction. A state's shares are as the DFT code divides it among the atoms, and another division would give other shares.", "zero_of_the_shifts": "The blank only adds HfO₂ to HfO₂, which should shift nothing, yet its vacuum step lies 0.26 ± 0.05 V from that of the stack with no layer, for an unknown cause. So the zero of these shifts is unsure by about that much, and those from the blank were mostly more negative than the measured ones.", "threshold_shift_of_all_cells_V": {"mean": -0.513, "standard_error": 0.077, "cells": 126, "mean_from_the_stack_with_no_layer": -0.243}, "r2SCAN": {"vacuum_step_hafnia_less_silica_eV": -1.081, "slab_gap_eV": 3.745, "highest_filled_state_shares": {"O": 0.95, "Si": 0.0, "Hf": 0.05, "Ge": 0.0, "Ba": 0.0}, "lowest_empty_state_shares": {"O": 0.59, "Si": 0.04, "Hf": 0.09, "Ge": 0.28, "Ba": 0.02}, "threshold_shift_V": -0.923, "largest_force_left_eV_per_angstrom": 0.448, "dopants": {"Ba": {"effective_coordination_number": 6.67, "oxygen_bond_angstrom": 2.701, "share_of_its_oxygens_on_Si": 0.27, "share_of_its_oxygens_on_Hf": 0.67}, "Ge": {"effective_coordination_number": 4.36, "oxygen_bond_angstrom": 1.796, "share_of_its_oxygens_on_Si": 0.41, "share_of_its_oxygens_on_Hf": 0.45}}, "Si_O_Si_bridges": 43, "oxygens_on_one_Si": 10, "O_O_bonds": 0}, "structure_from_the_learned_potentials": {"cell_angstrom": [10.5, 10.5, 30.0], "elements": "O O Si O Si Si Si O O O O Si O O O O O O O Si O Si O Si O Si Si O O Si O Si O O O O O Si O O Si O Si Si O O Si O O O O Si Si O O O Si O Si O O O O O O O O Si O Si Si O Hf O O Hf O Hf O O Hf O Hf O O O O O Hf Hf O O Hf O O O O Hf O O Hf O O O O O O O Hf Hf O O O O Hf O Hf O Hf Hf O O Hf Hf Hf O O Hf O O Hf O Hf O O O O Hf O Hf O O O O Ge O Ge Ge O Ba O O O O O Ge O Ge O O Ge O Ba O O O", "tags": "0111000110110110100101010110110110111100010001011111101100011000100111012211111112222121122112112121121111221221212222211222112122222111221121211111111111111111111111", "positions_angstrom": [[1.367, 3.552, 9.237], [1.42, 4.996, 11.498], [6.963, 4.766, 9.778], [5.089, 4.511, 12.818], [2.68, 0.043, 7.442], [1.785, 3.06, 7.741], [7.221, 2.867, 6.126], [4.291, 9.608, 13.204], [8.635, 8.667, 10.882], [1.906, 1.447, 7.674], [6.192, 9.32, 11.54], [4.898, 8.576, 12.119], [5.672, 4.278, 8.829], [0.314, 9.028, 14.762], [5.312, 7.182, 12.837], [3.459, 10.0, 8.788], [3.524, 2.464, 13.208], [0.466, 3.497, 6.816], [2.461, 7.602, 8.768], [1.97, 1.984, 13.166], [6.526, 1.433, 5.725], [0.618, 6.276, 12.03], [8.234, 2.994, 7.478], [7.494, 9.793, 10.749], [9.153, 5.465, 6.748], [6.073, 5.772, 12.563], [7.96, 1.435, 14.46], [6.089, 9.77, 6.959], [3.512, 0.424, 15.416], [3.058, 9.949, 14.172], [8.081, 5.749, 9.067], [10.242, 8.716, 10.844], [7.867, 0.816, 11.147], [5.876, 3.805, 6.339], [9.41, 0.656, 14.151], [0.264, 7.195, 10.775], [6.435, 5.734, 10.985], [1.874, 3.635, 10.772], [10.291, 7.312, 8.061], [7.688, 7.738, 7.536], [4.943, 3.433, 7.65], [7.575, 2.327, 13.168], [8.811, 6.591, 7.869], [9.366, 3.856, 6.596], [3.839, 0.305, 6.294], [3.819, 8.346, 10.93], [5.399, 0.698, 6.691], [3.498, 3.584, 10.837], [9.484, 4.234, 14.59], [7.317, 5.651, 13.623], [1.407, 7.282, 13.014], [7.188, 2.224, 11.575], [8.892, 5.626, 14.003], [5.242, 8.067, 8.749], [7.61, 3.463, 10.591], [1.335, 2.406, 11.73], [3.756, 8.474, 9.32], [8.5, 3.417, 5.206], [6.584, 8.789, 8.126], [2.746, 8.526, 14.937], [9.682, 5.861, 12.626], [1.533, 9.385, 7.146], [3.312, 3.668, 7.439], [7.314, 9.8, 9.175], [6.95, 0.18, 14.951], [0.505, 9.265, 9.538], [5.182, 1.82, 7.881], [9.83, 9.632, 13.638], [5.568, 2.186, 11.554], [4.447, 3.211, 12.107], [1.046, 8.33, 8.324], [0.003, 9.607, 12.177], [8.436, 9.604, 23.259], [4.938, 0.54, 24.786], [5.3, 2.908, 15.856], [1.43, 3.336, 18.632], [1.965, 0.368, 13.397], [6.524, 7.633, 20.805], [9.806, 10.074, 19.498], [5.1, 9.202, 21.17], [0.023, 1.076, 20.644], [10.183, 5.472, 22.978], [1.431, 4.353, 23.263], [3.186, 0.216, 22.975], [3.184, 5.463, 22.968], [8.5, 1.472, 20.801], [10.186, 0.221, 22.967], [8.181, 9.239, 21.178], [1.438, 6.533, 18.693], [6.686, 6.939, 24.36], [1.434, 0.538, 24.788], [8.847, 8.981, 16.594], [4.704, 5.242, 19.316], [1.431, 2.98, 24.737], [8.606, 6.856, 20.788], [10.022, 7.412, 18.657], [4.931, 2.982, 24.741], [8.751, 5.276, 19.504], [3.183, 2.938, 22.781], [2.836, 2.13, 17.561], [6.768, 3.036, 20.606], [8.433, 5.792, 24.794], [6.736, 8.514, 18.872], [1.606, 5.577, 14.836], [2.768, 4.938, 18.782], [0.635, 3.743, 16.827], [10.184, 8.195, 22.78], [6.685, 8.193, 22.777], [7.56, 0.046, 19.726], [10.185, 6.942, 24.366], [4.935, 5.79, 24.782], [6.475, 7.976, 16.041], [10.186, 2.945, 22.78], [5.122, 6.316, 17.553], [3.186, 6.937, 24.356], [3.185, 8.189, 22.772], [10.186, 1.688, 24.361], [6.687, 0.22, 22.97], [6.686, 1.686, 24.365], [3.993, 1.486, 19.384], [5.911, 1.193, 20.228], [8.436, 0.538, 24.787], [1.435, 9.603, 23.259], [3.185, 1.686, 24.365], [10.063, 8.306, 20.605], [4.601, 6.84, 20.605], [8.434, 8.234, 24.733], [3.213, 8.516, 20.582], [4.934, 8.231, 24.73], [8.437, 2.98, 24.735], [4.934, 4.349, 23.262], [6.686, 5.468, 22.971], [8.435, 4.355, 23.265], [3.422, 10.151, 19.385], [8.103, 2.32, 15.792], [1.336, 7.226, 20.57], [1.437, 8.232, 24.732], [4.936, 9.603, 23.259], [5.187, 4.212, 21.102], [6.768, 2.436, 17.348], [1.437, 5.791, 24.789], [8.332, 4.238, 21.15], [6.68, 2.941, 22.784], [2.98, 7.704, 18.726], [4.102, 1.797, 16.352], [1.247, 2.654, 14.451], [1.292, 7.424, 14.784], [7.6, 9.063, 15.288], [8.392, 8.815, 13.724], [4.264, 8.957, 17.088], [8.246, 6.23, 17.403], [9.394, 6.751, 15.087], [2.234, 2.18, 20.158], [5.266, 3.28, 18.797], [5.122, 0.962, 17.581], [6.686, 7.051, 17.731], [0.233, 4.879, 19.332], [0.646, 4.159, 15.161], [7.773, 0.825, 17.95], [7.768, 3.575, 18.734], [9.563, 7.367, 16.819], [6.714, 5.992, 19.42], [10.229, 0.768, 16.833], [0.879, 7.284, 16.647], [1.245, 9.764, 21.153], [10.445, 2.079, 18.984]]}, "structure_after_r2SCAN": {"cell_angstrom": [10.5, 10.5, 30.0], "elements": "O O Si O Si Si Si O O O O Si O O O O O O O Si O Si O Si O Si Si O O Si O Si O O O O O Si O O Si O Si Si O O Si O O O O Si Si O O O Si O Si O O O O O O O O Si O Si Si O Hf O O Hf O Hf O O Hf O Hf O O O O O Hf Hf O O Hf O O O O Hf O O Hf O O O O O O O Hf Hf O O O O Hf O Hf O Hf Hf O O Hf Hf Hf O O Hf O O Hf O Hf O O O O Hf O Hf O O O O Ge O Ge Ge O Ba O O O O O Ge O Ge O O Ge O Ba O O O", "tags": "0111000110110110100101010110110110111100010001011111101100011000100111012211111112222121122112112121121111221221212222211222112122222111221121211111111111111111111111", "positions_angstrom": [[1.367, 3.552, 9.237], [1.295, 4.912, 11.556], [6.957, 4.765, 9.785], [5.08, 4.53, 12.838], [2.68, 0.043, 7.442], [1.785, 3.06, 7.741], [7.221, 2.867, 6.126], [4.295, 9.611, 13.198], [8.661, 8.666, 10.866], [1.906, 1.447, 7.674], [6.206, 9.294, 11.533], [4.898, 8.578, 12.116], [5.672, 4.278, 8.829], [0.301, 8.773, 14.649], [5.293, 7.186, 12.836], [3.459, 10.0, 8.788], [3.49, 2.485, 13.231], [0.466, 3.497, 6.816], [2.461, 7.602, 8.768], [1.942, 1.976, 13.168], [6.526, 1.433, 5.725], [0.761, 6.321, 12.108], [8.234, 2.994, 7.478], [7.505, 9.786, 10.75], [9.153, 5.465, 6.748], [6.058, 5.786, 12.536], [8.064, 1.391, 14.512], [6.089, 9.77, 6.959], [3.664, 0.49, 15.399], [3.121, 9.994, 14.215], [8.081, 5.749, 9.067], [10.269, 8.707, 10.856], [7.85, 0.816, 11.147], [5.876, 3.805, 6.339], [9.503, 0.579, 14.238], [0.347, 7.204, 10.837], [6.377, 5.748, 10.948], [1.85, 3.608, 10.79], [10.291, 7.312, 8.061], [7.688, 7.738, 7.536], [4.943, 3.433, 7.65], [7.663, 2.276, 13.208], [8.811, 6.591, 7.869], [9.366, 3.856, 6.596], [3.839, 0.305, 6.294], [3.818, 8.368, 10.924], [5.399, 0.698, 6.691], [3.478, 3.617, 10.873], [9.439, 4.352, 14.633], [7.362, 5.664, 13.492], [1.805, 7.203, 12.984], [7.202, 2.224, 11.631], [8.859, 5.768, 14.095], [5.242, 8.067, 8.749], [7.597, 3.476, 10.635], [1.361, 2.322, 11.686], [3.756, 8.474, 9.32], [8.5, 3.417, 5.206], [6.584, 8.789, 8.126], [2.79, 8.611, 15.056], [9.871, 6.204, 12.913], [1.533, 9.385, 7.146], [3.312, 3.668, 7.439], [7.314, 9.8, 9.175], [7.007, 0.184, 14.995], [0.505, 9.265, 9.538], [5.182, 1.82, 7.881], [9.84, 9.569, 13.64], [5.577, 2.204, 11.634], [4.432, 3.23, 12.14], [1.046, 8.33, 8.324], [0.023, 9.611, 12.178], [8.419, 9.615, 23.37], [4.921, 0.551, 24.897], [5.439, 2.984, 15.849], [1.619, 3.617, 18.601], [1.968, 0.37, 13.483], [6.495, 7.632, 20.912], [9.667, 10.249, 19.657], [5.144, 9.257, 21.237], [-0.198, 1.121, 20.947], [10.167, 5.483, 23.088], [1.415, 4.364, 23.374], [3.169, 0.227, 23.085], [3.168, 5.474, 23.079], [8.359, 1.558, 20.958], [10.169, 0.232, 23.077], [8.164, 9.29, 21.31], [1.497, 6.804, 18.669], [6.669, 6.95, 24.47], [1.417, 0.549, 24.898], [8.933, 9.137, 16.58], [4.665, 5.25, 19.422], [1.414, 2.991, 24.848], [8.661, 6.948, 20.735], [10.212, 7.882, 18.62], [4.914, 2.993, 24.852], [8.792, 5.271, 19.577], [3.167, 2.949, 22.892], [2.92, 2.271, 17.479], [6.792, 3.127, 20.692], [8.416, 5.803, 24.904], [6.737, 8.572, 19.008], [1.587, 5.53, 14.831], [2.827, 5.285, 18.457], [0.577, 3.602, 16.826], [10.168, 8.206, 22.891], [6.668, 8.204, 22.887], [7.444, 0.06, 19.874], [10.169, 6.953, 24.476], [4.918, 5.801, 24.893], [6.542, 8.041, 16.186], [10.169, 2.956, 22.89], [5.156, 6.407, 17.679], [3.169, 6.948, 24.466], [3.168, 8.2, 22.883], [10.17, 1.699, 24.472], [6.67, 0.232, 23.08], [6.669, 1.697, 24.475], [4.125, 1.708, 19.339], [5.884, 1.302, 20.33], [8.42, 0.55, 24.898], [1.418, 9.614, 23.369], [3.169, 1.698, 24.476], [10.075, 8.403, 20.639], [4.546, 6.929, 20.61], [8.418, 8.245, 24.843], [3.195, 8.703, 20.651], [4.918, 8.242, 24.841], [8.42, 2.991, 24.845], [4.918, 4.36, 23.373], [6.669, 5.479, 23.082], [8.419, 4.366, 23.375], [3.341, 10.457, 19.629], [8.247, 2.277, 15.846], [1.367, 7.365, 20.608], [1.42, 8.243, 24.842], [4.92, 9.614, 23.369], [5.224, 4.279, 21.215], [6.888, 2.514, 17.373], [1.42, 5.802, 24.899], [8.369, 4.292, 21.26], [6.663, 2.952, 22.894], [2.952, 8.071, 18.76], [4.2, 1.905, 16.311], [1.148, 2.696, 14.361], [1.465, 7.381, 14.747], [7.665, 9.054, 15.312], [8.36, 8.833, 13.693], [4.393, 9.102, 17.156], [8.365, 6.427, 17.714], [8.954, 6.828, 15.312], [2.988, 3.167, 20.012], [5.486, 3.418, 18.81], [5.208, 1.084, 17.574], [6.722, 7.11, 17.861], [0.278, 5.111, 19.2], [0.582, 4.141, 15.194], [7.757, 0.906, 18.131], [7.955, 3.591, 18.765], [9.605, 7.516, 16.874], [6.699, 5.959, 19.562], [10.246, 0.889, 17.184], [0.879, 7.218, 16.587], [1.177, 9.872, 21.276], [10.944, 2.183, 19.464]]}, "run_times": ["melt and quench of 2 cells with the learned potential PET-MAD, 64 runs (166 atoms): 2,185 to 6,612 s each on 4 vCPUs (AMD EPYC, Intel Xeon).", "r²SCAN relaxation, 128 runs (166 atoms): 106 to 1,053 s each on 16 vCPUs (AMD EPYC, Intel Xeon).", "HSE06 single point, 4 runs (166 atoms): 388 to 528 s each on 16 vCPUs (AMD EPYC)."]}